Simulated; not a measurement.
{"subject": "Diffusion of As along the Σ3 (112)[1-10] symmetric tilt boundary of Mo (bcc)", "series": ["Solutes and the host's own atoms diffusing along the Σ3 (112)[1-10] symmetric tilt boundary of Mo (bcc), in which the moving element changes", "Diffusion of As along grain boundaries of Mo (bcc), in which the boundary changes", "Diffusion of As along the Σ3 (112)[1-10] symmetric tilt boundary of metals, in which the host changes"], "method": "Plane-wave PAW r²SCAN, at a cutoff of 450 eV, with no spin–orbit coupling, zero-point energy, tunnelling or entropy. The periodic cell has 120 sites and one defect, 8.9 Å from its images. Its size is fixed, as are the atoms at its second boundary, 12.9 Å away. The perfect crystal's cell has 128 sites, and meshes that are about as dense. A learned potential proposed the defect's forms and the hops between them, some of several atoms at once, within about 4.5 Å of the boundary. An optimiser of ours then relaxed on r²SCAN's forces the forms that might be lowest, and the forms and saddles of the lowest routes, aiming at 0.03 eV/Å, on 6 k-points and with a Gaussian smearing of 0.25 eV. Those runs had no spin. It passed by those of the host's hops that the potential, corrected by the case's DFT results, put about 0.3 eV or more under their route's top. For some lesser hop it found only a path that stays under the route's top, and no saddle. Hops in which atoms pass from site to site in a ring round the cell were left out. Each relaxed hop was traced from end to end, in steps that move no atom by more than about 1 Å, so a short one may have no points but its ends and its top. No frequencies were calculated. Each energy is a single point on 30 k-points, with a search for lower electronic states, extrapolated from a smearing of 0.15 eV. There the program solves a few k-points and interpolates to the rest, and the search's trials take a coarser mesh. The other methods are such single points on r²SCAN's deciding structures, on 30 k-points, scaled to their own volume of Mo: PBEsol (300 eV, lengths × 0.9932) and RPBE (300 eV, lengths × 1.008). Lengths, charges and moments are r²SCAN's. A route is a chain of hops that carries As on without end, at least partly along the named direction, and its migration barrier is its highest point over that defect's lowest form. A guest and its vacancy or extra atom travel together, within about half the cell's width, so routes on which they part are left out. Each activation energy counts from the lowest state in its own cell, so where the boundary binds the mover it can have a higher one than the crystal and still carry more. An activation energy adds the cost of forming that defect from the lowest state of As in the same cell, with the host's atoms taken from or given to the perfect crystal.", "known_errors": "In random cases without a gap, a second search, twice as hard and on another potential, changed the easiest direction's value by 0.03 eV on average (2% of the mean value), and by over 0.1 eV in 4 of 32, and the other direction's by 0.02 eV on average (1% of the mean value), and by over 0.1 eV in 3 of 32. In tests, mostly of metals' grain boundaries, a new search in a cell of about twice the area changed the easiest direction's value by 0.15 eV on average (8% of the mean value), and by over 0.1 eV in 7 of 12, and the other direction's by 0.13 eV on average (6% of the mean value), and by over 0.1 eV in 3 of 11. One ordered boundary or interface at 0 K isn't a real one, which is more disordered and has many routes.", "lab_check": "This sort missed its lab check, of activation energies in metals. Differences between guests in one metal were off by 0.41 eV, or 148% of their measured size. Differences between metals' self-diffusion were off by 0.50 eV, or 54% of their measured size. Most guests' measurements are of the triple product, which includes segregation, and were compared with the route's top over the guest in the perfect crystal. The median of three of our higher-energy boundaries stood for a polycrystal. Each was taken in its easiest direction, though a real polycrystal needs the harder ones too.", "clean_boundary": {"method": "r²SCAN", "crystal": "bcc", "sigma": 3, "disorientation_deg": 60.0, "energy_J_m2": 0.627, "excess_volume_A": 0.07, "work_of_separation_J_m2": 5.64, "roomiest_hole_radius_A": 1.95, "roomiest_hole_radius_in_the_bulk_A": 1.76, "repeat_in_coincidence_cells": 1, "found_by": "A search of 3,682 trials on interatomic potentials, ranked by the learned PET-MAD, varied the grains' slide, the boundary's number of atoms and its repeat, at the crystal's composition. r²SCAN relaxed the lowest candidates, and this is the lowest of those that ended soundly, or the simplest that ties with it."}, "doubts": ["Some of these results are doubtful; see the notes after them."], "in_the_perfect_crystal": [{"defect": "As on a site", "searched": {"PET-MAD": {"starts": 5, "forms": 1}, "r²SCAN": {"forms": 1}}, "forms": [{"form": "A", "As": {"neighbours_A": {"Mo": [2.74, 2.75, 2.75, 2.75, 2.75, 2.75, 2.75, 2.75, 3.14, 3.14, 3.14, 3.14, 3.14, 3.15]}, "next_atom_beyond_those_A": 4.46, "Voronoi_volume_A3": 15.9, "from_the_nearest_Mo_site_A": 0.0, "Bader_charge_e": -0.84}, "over_the_lowest_form_eV": {"r²SCAN": 0.0}}], "lowest_form_over_the_lowest_state_of_As_here_eV": {"r²SCAN": 0.0, "PBEsol": 0.0, "RPBE": 0.0}}, {"defect": "As in place of Mo, with one Mo vacancy", "searched": {"PET-MAD": {"starts": 25, "forms": 5, "paths": 11}, "r²SCAN": {"forms": 2, "paths": 2}}, "forms": [{"form": "A", "As": {"neighbours_A": {"Mo": [2.68, 2.68, 2.68, 2.83, 2.83, 2.83, 2.95, 2.98, 2.98, 2.98, 3.29, 3.29, 3.29]}, "next_atom_beyond_those_A": 4.25, "Voronoi_volume_A3": 17.8, "from_the_nearest_Mo_site_A": 0.25, "Bader_charge_e": -0.81}, "emptiest_Mo_site_before_it_was_emptied": {"neighbours_A": {"Mo": [2.73, 2.73, 2.73, 2.73, 2.73, 2.73, 2.73, 2.73, 3.15, 3.15, 3.15, 3.15, 3.15, 3.15]}, "next_atom_beyond_those_A": 4.46, "Voronoi_volume_A3": 15.6}, "nearest_atom_to_that_site_now_A": 2.48, "As_to_that_A": 2.48, "over_the_lowest_form_eV": {"r²SCAN": 0.0}}, {"form": "B", "As": {"neighbours_A": {"Mo": [2.71, 2.71, 2.71, 2.71, 2.78, 2.78, 2.78, 2.78, 3.13, 3.13, 3.13, 3.13, 3.22]}, "next_atom_beyond_those_A": 4.39, "Voronoi_volume_A3": 16.2, "from_the_nearest_Mo_site_A": 0.07, "Bader_charge_e": -0.89}, "emptiest_Mo_site_before_it_was_emptied": {"neighbours_A": {"Mo": [2.73, 2.73, 2.73, 2.73, 2.73, 2.73, 2.73, 2.73, 3.15, 3.15, 3.15, 3.15, 3.15, 3.15]}, "next_atom_beyond_those_A": 4.46, "Voronoi_volume_A3": 15.6}, "nearest_atom_to_that_site_now_A": 2.7, "As_to_that_A": 3.08, "over_the_lowest_form_eV": {"r²SCAN": 0.33}}], "lowest_form_over_the_lowest_state_of_As_here_eV": {"r²SCAN": 2.51, "PBEsol": 2.51, "RPBE": 2.27}, "main_hops": [{"hop": 1, "between_forms": ["A", "A"], "atoms_that_move_A": [["As", 2.24]], "As_at_the_top": {"neighbours_A": {"Mo": [2.63, 2.63, 2.63, 2.63, 2.63, 2.63]}, "next_atom_beyond_those_A": 3.43, "Voronoi_volume_A3": 19.2, "Bader_charge_e": -0.67}, "top_over_its_two_ends_eV": {"r²SCAN": [0.37, 0.37]}, "top_over_the_lowest_form_eV": {"r²SCAN": 0.37}}, {"hop": 2, "between_forms": ["A", "B"], "atoms_that_move_A": [["Mo", 2.71]], "Mo_at_the_top": {"neighbours_A": {"As": [2.65], "Mo": [2.66, 2.66, 2.67, 2.69, 2.69]}, "next_atom_beyond_those_A": 3.27, "Voronoi_volume_A3": 19.3, "Bader_charge_e": 0.2}, "top_over_its_two_ends_eV": {"r²SCAN": [1.57, 1.25]}, "top_over_the_lowest_form_eV": {"r²SCAN": 1.57}}], "lowest_route_in_any_direction": {"hops_in_a_repeat": 5, "repeat_A": 2.74, "highest_hop": 2, "migration_barrier_eV": {"r²SCAN": 1.57, "PBEsol": 1.42, "RPBE": 1.38}}}, {"defect": "As as an interstitial, or on a site beside an interstitial Mo atom", "not_calculated": "The learned potential put this defect's forms, and any routes that it found, over 1 eV above another's."}], "at_the_boundary": [{"defect": "As on a site", "searched": {"PET-MAD": {"starts": 20, "forms": 4}, "r²SCAN": {"forms": 2}}, "forms": [{"form": "A", "As": {"height_A": 1.4, "neighbours_A": {"Mo": [2.67, 2.69, 2.7, 2.7, 2.73, 2.77, 2.8, 2.8, 3.07, 3.11, 3.11, 3.2, 3.21]}, "next_atom_beyond_those_A": 3.89, "Voronoi_volume_A3": 15.9, "from_the_nearest_Mo_site_A": 0.04, "Bader_charge_e": -0.85}, "over_the_lowest_form_eV": {"r²SCAN": 0.0}}], "lowest_form_over_the_lowest_state_of_As_here_eV": {"r²SCAN": 0.0, "PBEsol": 0.0, "RPBE": 0.0}}, {"defect": "As in place of Mo, with one Mo vacancy", "searched": {"PET-MAD": {"starts": 111, "forms": 87, "paths": 237}, "r²SCAN": {"forms": 13, "paths": 11, "further_tops_looked_at": 5}}, "forms": [{"form": "A", "As": {"height_A": 1.39, "neighbours_A": {"Mo": [2.6, 2.66, 2.72, 2.72, 2.81, 2.81, 2.93, 2.93, 2.97, 3.22]}, "next_atom_beyond_those_A": 3.37, "Voronoi_volume_A3": 17.9, "from_the_nearest_Mo_site_A": 0.27, "Bader_charge_e": -0.8}, "emptiest_Mo_site_before_it_was_emptied": {"height_A": 1.36, "neighbours_A": {"Mo": [2.69, 2.71, 2.71, 2.72, 2.73, 2.73, 2.77, 2.77, 3.13, 3.14, 3.14, 3.17, 3.17]}, "next_atom_beyond_those_A": 3.85, "Voronoi_volume_A3": 15.9}, "nearest_atom_to_that_site_now_A": 2.46, "As_to_that_A": 2.46, "over_the_lowest_form_eV": {"r²SCAN": 0.0}}, {"form": "B", "As": {"height_A": 1.13, "neighbours_A": {"Mo": [2.64, 2.65, 2.65, 2.67, 2.67, 2.81, 2.89, 3.15, 3.16]}, "next_atom_beyond_those_A": 3.41, "Voronoi_volume_A3": 18.7, "from_the_nearest_Mo_site_A": 1.1, "Bader_charge_e": -0.77}, "emptiest_Mo_site_before_it_was_emptied": {"height_A": 1.36, "neighbours_A": {"Mo": [2.69, 2.71, 2.71, 2.72, 2.73, 2.73, 2.77, 2.77, 3.13, 3.14, 3.14, 3.17, 3.17]}, "next_atom_beyond_those_A": 3.85, "Voronoi_volume_A3": 15.9}, "nearest_atom_to_that_site_now_A": 1.67, "As_to_that_A": 1.67, "over_the_lowest_form_eV": {"r²SCAN": 0.01}}, {"form": "C", "As": {"height_A": 1.5, "neighbours_A": {"Mo": [2.64, 2.65, 2.71, 2.77, 2.85, 2.87, 2.91, 2.93, 2.94, 3.07, 3.37, 3.37]}, "next_atom_beyond_those_A": 3.87, "Voronoi_volume_A3": 18.0, "from_the_nearest_Mo_site_A": 0.34, "Bader_charge_e": -0.82}, "emptiest_Mo_site_before_it_was_emptied": {"height_A": 2.61, "neighbours_A": {"Mo": [2.71, 2.71, 2.72, 2.73, 2.73, 2.73, 2.73, 2.76, 3.14, 3.14, 3.14, 3.14, 3.15, 3.19]}, "next_atom_beyond_those_A": 4.44, "Voronoi_volume_A3": 15.6}, "nearest_atom_to_that_site_now_A": 2.37, "As_to_that_A": 2.37, "over_the_lowest_form_eV": {"r²SCAN": 0.32}}, {"form": "D", "As": {"height_A": 2.5, "neighbours_A": {"Mo": [2.69, 2.69, 2.7, 2.78, 2.8, 2.83, 2.95, 2.96, 2.99, 3.07, 3.25, 3.27, 3.29]}, "next_atom_beyond_those_A": 4.21, "Voronoi_volume_A3": 17.7, "from_the_nearest_Mo_site_A": 0.22, "Bader_charge_e": -0.82}, "emptiest_Mo_site_before_it_was_emptied": {"height_A": 1.36, "neighbours_A": {"Mo": [2.69, 2.71, 2.71, 2.72, 2.73, 2.73, 2.77, 2.77, 3.13, 3.14, 3.14, 3.17, 3.17]}, "next_atom_beyond_those_A": 3.85, "Voronoi_volume_A3": 15.9}, "nearest_atom_to_that_site_now_A": 2.49, "As_to_that_A": 2.49, "over_the_lowest_form_eV": {"r²SCAN": 0.4}}, {"form": "E", "As": {"height_A": 1.36, "neighbours_A": {"Mo": [2.66, 2.66, 2.73, 2.73, 2.74, 2.77, 2.79, 2.79, 3.08, 3.08, 3.12, 3.22, 3.23]}, "next_atom_beyond_those_A": 3.9, "Voronoi_volume_A3": 15.9, "from_the_nearest_Mo_site_A": 0.04, "Bader_charge_e": -0.89}, "emptiest_Mo_site_before_it_was_emptied": {"height_A": 1.36, "neighbours_A": {"Mo": [2.69, 2.71, 2.71, 2.72, 2.73, 2.73, 2.77, 2.77, 3.13, 3.14, 3.14, 3.17, 3.17]}, "next_atom_beyond_those_A": 3.85, "Voronoi_volume_A3": 15.9}, "nearest_atom_to_that_site_now_A": 2.57, "As_to_that_A": 3.83, "over_the_lowest_form_eV": {"r²SCAN": 0.52}}, {"form": "F", "As": {"height_A": 2.58, "neighbours_A": {"Mo": [2.69, 2.73, 2.73, 2.74, 2.76, 2.76, 2.78, 2.78, 3.11, 3.12, 3.13, 3.17, 3.19]}, "next_atom_beyond_those_A": 4.39, "Voronoi_volume_A3": 16.2, "from_the_nearest_Mo_site_A": 0.05, "Bader_charge_e": -0.9}, "emptiest_Mo_site_before_it_was_emptied": {"height_A": 1.36, "neighbours_A": {"Mo": [2.69, 2.71, 2.71, 2.72, 2.73, 2.73, 2.77, 2.77, 3.13, 3.14, 3.14, 3.17, 3.17]}, "next_atom_beyond_those_A": 3.85, "Voronoi_volume_A3": 15.9}, "nearest_atom_to_that_site_now_A": 2.55, "As_to_that_A": 3.1, "over_the_lowest_form_eV": {"r²SCAN": 0.6}}, {"form": "G", "As": {"height_A": 2.61, "neighbours_A": {"Mo": [2.69, 2.69, 2.7, 2.79, 2.8, 2.82, 2.95, 2.95, 2.96, 2.98, 3.28, 3.28, 3.36]}, "next_atom_beyond_those_A": 4.24, "Voronoi_volume_A3": 17.6, "from_the_nearest_Mo_site_A": 0.25, "Bader_charge_e": -0.82}, "emptiest_Mo_site_before_it_was_emptied": {"height_A": 2.61, "neighbours_A": {"Mo": [2.71, 2.71, 2.72, 2.73, 2.73, 2.73, 2.73, 2.76, 3.14, 3.14, 3.14, 3.14, 3.15, 3.19]}, "next_atom_beyond_those_A": 4.44, "Voronoi_volume_A3": 15.6}, "nearest_atom_to_that_site_now_A": 2.48, "As_to_that_A": 2.48, "over_the_lowest_form_eV": {"r²SCAN": 0.76}}], "lowest_form_over_the_lowest_state_of_As_here_eV": {"r²SCAN": 2.18, "PBEsol": 2.22, "RPBE": 1.98}, "main_hops": [{"hop": 1, "between_forms": ["D", "C"], "atoms_that_move_A": [["As", 2.15]], "As_at_the_top": {"height_A": 1.94, "neighbours_A": {"Mo": [2.6, 2.6, 2.65, 2.66, 2.67, 2.67]}, "next_atom_beyond_those_A": 3.25, "Voronoi_volume_A3": 19.1, "Bader_charge_e": -0.72}, "top_over_its_two_ends_eV": {"r²SCAN": [0.3, 0.38]}, "top_over_the_lowest_form_eV": {"r²SCAN": 0.7}}, {"hop": 2, "between_forms": ["one that isn't listed", "B"], "atoms_that_move_A": [["Mo", 2.41], ["As", 1.0]], "As_at_the_top": {"height_A": 1.31, "neighbours_A": {"Mo": [2.62, 2.65, 2.66, 2.82, 2.84, 2.85, 2.95, 2.96, 2.97, 3.03, 3.04, 3.29, 3.29]}, "next_atom_beyond_those_A": 4.02, "Voronoi_volume_A3": 16.5, "Bader_charge_e": -0.86}, "top_over_the_lowest_form_eV": {"r²SCAN": 1.46}}, {"hop": 3, "between_forms": ["one that isn't listed", "one that isn't listed"], "atoms_that_move_A": [["Mo", 2.72]], "Mo_at_the_top": {"height_A": 1.36, "neighbours_A": {"Mo": [2.58, 2.67, 2.67, 2.76, 2.76, 2.89, 3.08, 3.08], "As": [3.02]}, "next_atom_beyond_those_A": 3.59, "Voronoi_volume_A3": 19.0, "Bader_charge_e": 0.11}, "top_over_the_lowest_form_eV": {"r²SCAN": 1.53}}, {"hop": 4, "between_forms": ["A", "E"], "atoms_that_move_A": [["Mo", 2.46]], "Mo_at_the_top": {"height_A": 0.16, "neighbours_A": {"Mo": [2.58, 2.58, 2.79, 2.79, 2.95, 3.11], "As": [2.73]}, "next_atom_beyond_those_A": 3.25, "Voronoi_volume_A3": 19.6, "Bader_charge_e": 0.19}, "top_over_its_two_ends_eV": {"r²SCAN": [1.57, 1.06]}, "top_over_the_lowest_form_eV": {"r²SCAN": 1.57}}, {"hop": 5, "between_forms": ["F", "G"], "atoms_that_move_A": [["Mo", 2.66]], "Mo_at_the_top": {"height_A": 1.85, "neighbours_A": {"As": [2.65], "Mo": [2.66, 2.67, 2.69, 2.69, 2.7]}, "next_atom_beyond_those_A": 3.15, "Voronoi_volume_A3": 19.0, "Bader_charge_e": 0.16}, "top_over_its_two_ends_eV": {"r²SCAN": [1.18, 1.01]}, "top_over_the_lowest_form_eV": {"r²SCAN": 1.78}}], "lowest_route_along_[1-10]": {"hops_in_a_repeat": 16, "repeat_A": {"[1-10]": 4.46, "[11-1]": 0.0}, "highest_hop": 5, "migration_barrier_eV": {"r²SCAN": 1.78, "PBEsol": 1.63, "RPBE": 1.6}}, "lowest_route_along_[11-1]": {"hops_in_a_repeat": 5, "repeat_A": {"[1-10]": 0.0, "[11-1]": 2.73}, "highest_hop": 4, "migration_barrier_eV": {"r²SCAN": 1.57, "PBEsol": 1.41, "RPBE": 1.39}}}, {"defect": "As as an interstitial, or on a site beside an interstitial Mo atom", "searched": {"PET-MAD": {"starts": 117, "forms": 29, "paths": 642}, "r²SCAN": {"forms": 5, "paths": 9, "further_tops_looked_at": 31}}, "forms": [{"form": "A", "As": {"height_A": 0.0, "neighbours_A": {"Mo": [2.3, 2.32, 2.32, 2.42, 2.43, 2.56]}, "next_atom_beyond_those_A": 2.95, "Voronoi_volume_A3": 12.7, "from_the_nearest_Mo_site_A": 1.64, "Bader_charge_e": -0.96}, "over_the_lowest_form_eV": {"r²SCAN": 0.0}}, {"form": "B", "As": {"height_A": 1.25, "neighbours_A": {"Mo": [2.29, 2.29, 2.35, 2.38, 2.5, 2.57]}, "next_atom_beyond_those_A": 2.94, "Voronoi_volume_A3": 12.8, "from_the_nearest_Mo_site_A": 1.51, "Bader_charge_e": -0.95}, "host_atoms_well_off_their_sites": 1, "over_the_lowest_form_eV": {"r²SCAN": 0.95}}, {"form": "C", "As": {"height_A": 0.77, "neighbours_A": {"Mo": [2.26, 2.35, 2.37, 2.42, 2.55, 2.6, 2.72]}, "next_atom_beyond_those_A": 3.21, "Voronoi_volume_A3": 13.4, "from_the_nearest_Mo_site_A": 1.2, "Bader_charge_e": -0.93}, "host_atoms_well_off_their_sites": 1, "over_the_lowest_form_eV": {"r²SCAN": 1.01}}], "lowest_form_over_the_lowest_state_of_As_here_eV": {"r²SCAN": 3.68, "PBEsol": 3.79, "RPBE": 3.46}, "main_hops": [{"hop": 1, "between_forms": ["B", "C"], "atoms_that_move_A": [["As", 1.25], ["Mo", 0.92]], "As_at_the_top": {"height_A": 0.78, "neighbours_A": {"Mo": [2.26, 2.35, 2.37, 2.42, 2.55, 2.6, 2.72]}, "next_atom_beyond_those_A": 3.21, "Voronoi_volume_A3": 13.4, "Bader_charge_e": -0.93}, "top": "Its higher end, as no barrier was found between the two.", "top_over_its_two_ends_eV": {"r²SCAN": [0.06, 0.0]}, "top_over_the_lowest_form_eV": {"r²SCAN": 1.01}}, {"hop": 2, "between_forms": ["one that isn't listed", "B"], "atoms_that_move_A": [["As", 1.59], ["Mo", 1.03], ["Mo", 0.83]], "As_at_the_top": {"height_A": 1.25, "neighbours_A": {"Mo": [2.27, 2.3, 2.37, 2.42, 2.53, 2.6, 2.85]}, "next_atom_beyond_those_A": 2.94, "Voronoi_volume_A3": 13.0, "Bader_charge_e": -0.94}, "top_over_the_lowest_form_eV": {"r²SCAN": 1.01}}, {"hop": 3, "between_forms": ["B", "C"], "atoms_that_move_A": [["Mo", 0.64]], "Mo_at_the_top": {"height_A": 1.48, "neighbours_A": {"As": [2.32], "Mo": [2.39, 2.61, 2.68, 2.76, 2.81, 2.93, 2.95]}, "next_atom_beyond_those_A": 2.96, "Voronoi_volume_A3": 14.9, "Bader_charge_e": -0.02}, "top_over_its_two_ends_eV": {"r²SCAN": [0.14, 0.07]}, "top_over_the_lowest_form_eV": {"r²SCAN": 1.09}}, {"hop": 4, "between_forms": ["A", "C"], "atoms_that_move_A": [["As", 1.81], ["Mo", 1.04]], "As_at_the_top": {"height_A": 0.66, "neighbours_A": {"Mo": [2.25, 2.28, 2.35, 2.4, 2.49, 2.7]}, "next_atom_beyond_those_A": 3.1, "Voronoi_volume_A3": 13.5, "Bader_charge_e": -0.86}, "top_over_its_two_ends_eV": {"r²SCAN": [1.4, 0.39]}, "top_over_the_lowest_form_eV": {"r²SCAN": 1.4}}], "lowest_route_along_[1-10]": {"hops_in_a_repeat": 4, "repeat_A": {"[1-10]": 4.46, "[11-1]": 0.0}, "highest_hop": 3, "migration_barrier_eV": {"r²SCAN": 1.09, "PBEsol": 1.02, "RPBE": 0.99}}, "lowest_route_along_[11-1]": {"hops_in_a_repeat": 4, "repeat_A": {"[1-10]": 0.0, "[11-1]": 2.73}, "highest_hop": 4, "migration_barrier_eV": {"r²SCAN": 1.4, "PBEsol": 1.36, "RPBE": 1.29}}}], "result": {"in the perfect crystal": {"carried_in_r²SCAN_by": "As in place of Mo, with one Mo vacancy", "activation_energy_eV": {"r²SCAN": 4.08, "PBEsol": 3.93, "RPBE": 3.65}}, "along [1-10]": {"carried_in_r²SCAN_by": "As in place of Mo, with one Mo vacancy", "activation_energy_eV": {"r²SCAN": 3.96, "PBEsol": 3.85, "RPBE": 3.58}}, "along [11-1]": {"carried_in_r²SCAN_by": "As in place of Mo, with one Mo vacancy", "activation_energy_eV": {"r²SCAN": 3.75, "PBEsol": 3.63, "RPBE": 3.38}}, "segregation_energy_eV_negative_if_bound": {"r²SCAN": -0.41, "PBEsol": -0.35, "RPBE": -0.37}, "easiest_top_over_the_lowest_state_in_the_perfect_crystal_eV": {"r²SCAN": 3.34, "PBEsol": 3.28, "RPBE": 3.01}, "easiest_direction_less_the_perfect_crystal_eV": {"r²SCAN": -0.33, "PBEsol": -0.3, "RPBE": -0.28}, "agreement": "The methods agree on the sign. In r²SCAN, PBEsol and RPBE the activation energy is lower along the boundary. They span 0.05 eV, or 15% of the largest.", "with_the_segregation_energy_counted": {"about": "That difference plus the segregation energy is the change in the activation energy of the flux of As, while it's dilute and in equilibrium with the perfect crystal. A strongly bound one soon fills its sites, and then gains less.", "easiest_direction_less_the_perfect_crystal_eV": {"r²SCAN": -0.74, "PBEsol": -0.65, "RPBE": -0.65}, "agreement": "The methods agree on the sign. In r²SCAN, PBEsol and RPBE that flux has a lower activation energy along the boundary. They span 0.09 eV, or 12% of the largest."}, "log10_rates": {"about": "The common logarithm of (kT/h) exp(−E/kT), per second, with that activation energy as E. The prefactor is assumed, and entropies and correlation are left out, so it may be off by a few powers of ten.", "at_100_C": {"easiest direction": {"r²SCAN": -37.8, "PBEsol": -36.1, "RPBE": -32.8, "spread": 5.0}, "perfect crystal": {"r²SCAN": -42.2, "PBEsol": -40.2, "RPBE": -36.4, "spread": 5.8}}, "at_400_C": {"easiest direction": {"r²SCAN": -14.9, "PBEsol": -14.0, "RPBE": -12.2, "spread": 2.7}, "perfect crystal": {"r²SCAN": -17.4, "PBEsol": -16.3, "RPBE": -14.2, "spread": 3.2}}}}, "structures": {"of": "As in place of Mo, with one Mo vacancy, at the boundary, relaxed in r²SCAN", "cell_A": [[8.9117, 0.0, 0.0], [4.4559, 8.186, 0.0], [0.0, 0.0, 25.8702]], "boundary_at_z_A": 12.94, "symbols": "Mo Mo Mo Mo Mo Mo Mo Mo Mo Mo Mo Mo Mo Mo Mo Mo Mo Mo Mo Mo Mo Mo Mo Mo Mo Mo Mo Mo Mo Mo Mo Mo Mo Mo Mo Mo Mo Mo Mo Mo Mo Mo Mo Mo Mo Mo Mo Mo Mo Mo Mo Mo Mo Mo Mo Mo Mo Mo Mo Mo Mo Mo Mo Mo Mo Mo Mo Mo Mo Mo Mo Mo Mo Mo Mo Mo Mo Mo Mo Mo Mo Mo Mo Mo Mo Mo Mo Mo Mo Mo Mo Mo Mo Mo Mo Mo Mo Mo Mo Mo Mo Mo Mo Mo Mo Mo Mo Mo Mo Mo Mo Mo Mo Mo Mo Mo Mo Mo As", "lowest_form_A": [[2.23, 0.47, 0.0], [0.0, 2.27, 1.36], [0.0, 2.27, 24.51], [6.68, 0.47, 0.0], [4.46, 2.27, 1.36], [4.46, 2.27, 24.51], [6.68, 3.2, 0.0], [4.46, 5.0, 1.36], [4.46, 5.0, 24.51], [6.68, 5.92, 0.0], [4.46, 7.73, 1.36], [4.46, 7.73, 24.51], [11.14, 3.2, 0.0], [8.91, 5.0, 1.36], [8.91, 5.0, 24.51], [11.14, 5.92, 0.0], [8.91, 7.73, 1.36], [8.91, 7.73, 24.51], [2.23, 1.37, 2.62], [-0.0, 0.45, 3.91], [2.23, 2.28, 5.19], [-0.0, 1.37, 6.48], [2.23, 0.47, 7.77], [-0.0, 2.28, 9.09], [2.24, 1.37, 10.33], [2.24, 2.29, 12.93], [-0.0, 0.48, 14.19], [2.22, 1.36, 15.53], [-0.0, 2.28, 16.8], [2.22, 0.46, 18.09], [-0.0, 1.36, 19.38], [2.22, 2.27, 20.68], [-0.0, 0.45, 21.96], [2.23, 1.37, 23.25], [6.68, 1.38, 2.62], [4.45, 0.45, 3.91], [6.68, 2.28, 5.19], [4.45, 1.37, 6.5], [6.68, 0.47, 7.77], [4.45, 2.28, 9.06], [6.67, 1.37, 10.33], [4.45, 0.51, 11.59], [6.65, 2.29, 12.93], [4.45, 0.43, 14.29], [6.69, 1.36, 15.53], [4.45, 2.28, 16.81], [6.68, 0.46, 18.1], [4.45, 1.36, 19.39], [6.68, 2.27, 20.68], [4.45, 0.45, 21.96], [6.68, 1.37, 23.25], [6.68, 4.1, 2.62], [4.45, 3.18, 3.91], [6.68, 5.01, 5.2], [4.46, 4.11, 6.5], [6.69, 3.2, 7.77], [4.45, 5.01, 9.06], [6.65, 4.11, 10.34], [4.45, 3.28, 11.57], [6.66, 4.99, 12.95], [4.45, 3.16, 14.27], [6.68, 4.09, 15.52], [4.45, 5.01, 16.78], [6.68, 3.19, 18.1], [4.45, 4.1, 19.39], [6.68, 5.0, 20.68], [4.45, 3.18, 21.96], [6.68, 4.1, 23.25], [6.68, 6.83, 2.62], [4.45, 5.9, 3.91], [6.68, 7.73, 5.19], [4.45, 6.83, 6.47], [6.69, 5.92, 7.78], [4.45, 7.71, 9.03], [6.65, 6.81, 10.38], [6.7, 7.7, 12.92], [4.45, 5.89, 14.18], [6.66, 6.82, 15.52], [4.45, 7.73, 16.78], [6.68, 5.92, 18.09], [4.45, 6.82, 19.38], [6.68, 7.73, 20.68], [4.45, 5.9, 21.96], [6.68, 6.83, 23.25], [11.14, 4.1, 2.62], [8.91, 3.18, 3.91], [11.14, 5.01, 5.2], [8.91, 4.09, 6.5], [11.13, 3.2, 7.77], [8.91, 5.03, 9.08], [11.17, 4.1, 10.35], [8.91, 3.16, 11.58], [11.15, 4.99, 12.95], [8.91, 3.22, 14.29], [11.14, 4.09, 15.52], [8.91, 5.02, 16.82], [11.14, 3.19, 18.1], [8.91, 4.09, 19.38], [11.14, 5.0, 20.68], [8.91, 3.18, 21.96], [11.14, 4.1, 23.25], [11.14, 6.83, 2.62], [8.91, 5.9, 3.91], [11.14, 7.73, 5.19], [8.91, 6.83, 6.5], [11.13, 5.92, 7.78], [8.91, 7.73, 9.08], [11.17, 6.81, 10.38], [8.91, 5.89, 11.58], [11.12, 7.7, 12.92], [8.91, 5.93, 14.28], [11.15, 6.82, 15.52], [8.91, 7.74, 16.81], [11.14, 5.92, 18.09], [8.91, 6.82, 19.39], [11.14, 7.73, 20.68], [8.91, 5.9, 21.96], [11.14, 6.83, 23.25], [-0.0, 0.19, 11.54]], "top_of_the_easiest_route_A": [[2.23, 0.47, 0.0], [0.0, 2.27, 1.36], [0.0, 2.27, 24.51], [6.68, 0.47, 0.0], [4.46, 2.27, 1.36], [4.46, 2.27, 24.51], [6.68, 3.2, 0.0], [4.46, 5.0, 1.36], [4.46, 5.0, 24.51], [6.68, 5.92, 0.0], [4.46, 7.73, 1.36], [4.46, 7.73, 24.51], [11.14, 3.2, 0.0], [8.91, 5.0, 1.36], [8.91, 5.0, 24.51], [11.14, 5.92, 0.0], [8.91, 7.73, 1.36], [8.91, 7.73, 24.51], [2.23, 1.37, 2.62], [-0.0, 0.45, 3.92], [2.23, 2.28, 5.2], [-0.0, 1.37, 6.48], [2.23, 0.47, 7.78], [-0.0, 2.3, 9.07], [2.24, 1.36, 10.33], [2.26, 2.25, 12.94], [-0.0, 0.49, 14.22], [2.22, 1.36, 15.53], [-0.0, 2.29, 16.8], [2.22, 0.46, 18.09], [-0.0, 1.36, 19.37], [2.23, 2.28, 20.68], [-0.0, 0.45, 21.96], [2.23, 1.37, 23.25], [6.69, 1.37, 2.62], [4.46, 0.45, 3.91], [6.68, 2.28, 5.2], [4.46, 1.37, 6.5], [6.68, 0.46, 7.78], [4.46, 2.29, 9.05], [6.67, 1.36, 10.33], [4.45, 0.47, 11.56], [6.65, 2.24, 12.94], [4.45, 0.45, 14.29], [6.68, 1.36, 15.53], [4.45, 2.28, 16.81], [6.69, 0.46, 18.09], [4.45, 1.37, 19.38], [6.68, 2.28, 20.67], [4.45, 0.45, 21.96], [6.68, 1.37, 23.25], [6.68, 4.1, 2.62], [4.46, 3.18, 3.91], [6.68, 5.0, 5.2], [4.46, 4.1, 6.5], [6.69, 3.2, 7.78], [4.45, 5.01, 9.09], [6.65, 4.1, 10.36], [4.45, 3.23, 11.59], [6.73, 4.9, 12.95], [4.45, 3.23, 14.28], [6.65, 4.1, 15.54], [4.45, 5.01, 16.8], [6.68, 3.19, 18.1], [4.46, 4.11, 19.38], [6.68, 5.0, 20.68], [4.45, 3.18, 21.96], [6.68, 4.1, 23.25], [6.68, 6.83, 2.62], [4.45, 5.9, 3.91], [6.68, 7.73, 5.2], [4.46, 6.83, 6.48], [6.69, 5.92, 7.79], [4.45, 7.72, 9.04], [6.64, 6.8, 10.39], [6.74, 7.7, 12.94], [4.45, 6.1, 12.77], [6.63, 6.8, 15.49], [4.45, 7.72, 16.76], [6.68, 5.93, 18.08], [4.46, 6.83, 19.39], [6.68, 7.73, 20.68], [4.45, 5.9, 21.96], [6.68, 6.83, 23.25], [11.14, 4.1, 2.62], [8.91, 3.18, 3.91], [11.14, 5.01, 5.2], [8.91, 4.09, 6.5], [11.14, 3.2, 7.78], [8.91, 5.04, 9.09], [11.17, 4.1, 10.36], [8.91, 3.16, 11.58], [11.08, 4.9, 12.95], [8.91, 3.22, 14.3], [11.16, 4.1, 15.54], [8.91, 5.02, 16.81], [11.13, 3.19, 18.1], [8.91, 4.1, 19.39], [11.14, 5.0, 20.68], [8.91, 3.18, 21.96], [11.14, 4.1, 23.25], [11.14, 6.83, 2.62], [8.91, 5.9, 3.92], [11.14, 7.73, 5.2], [8.91, 6.82, 6.49], [11.14, 5.92, 7.79], [8.91, 7.73, 9.06], [11.18, 6.8, 10.39], [8.91, 5.89, 11.59], [11.08, 7.7, 12.94], [8.91, 5.93, 14.31], [11.18, 6.8, 15.49], [8.91, 7.74, 16.81], [11.14, 5.93, 18.08], [8.91, 6.82, 19.38], [11.14, 7.73, 20.68], [8.91, 5.91, 21.96], [11.14, 6.83, 23.25], [-0.0, 0.36, 11.54]]}, "notes_on_the_results": {"doubts": ["For As as an interstitial, or on a site beside an interstitial Mo atom, at the boundary: at its highest point along [1-10] the two sides have sheared by 0.4 Å, which one defect couldn't do to a wide boundary, so that barrier may depend on the cell's width."]}, "run_times": ["search for forms and paths on the learned potential PET-MAD, 28 runs (119 to 129 atoms): 1 to 2,952 s each on 8 vCPUs (AMD EPYC 9755).", "search for forms and paths on the learned potential PET-MAD, 2 runs (119 to 121 atoms): 839 to 2,471 s each on 16 vCPUs (AMD EPYC 9755, Intel Xeon 6975P-C).", "force constants on the learned potential PET-MAD, from which DFT's optimiser starts, 19 runs (119 to 121 atoms): 29 to 222 s each on 8 vCPUs (AMD EPYC 9755).", "r²SCAN relaxations of forms, paths and saddles in the DFT code, 25 runs (119 to 121 atoms): 15 to 136 s each on one H100.", "r²SCAN single point, with a search for lower electronic states, in the DFT code, 25 runs (119 to 128 atoms): 34 to 54 s each on one H100.", "PBEsol stresses of the perfect crystal, for its lattice, in the DFT code (1 atoms): 5 s on 16 vCPUs (AMD EPYC).", "PBEsol single point, with a search for lower electronic states, in the DFT code, 12 runs (119 to 128 atoms): 20 to 29 s each on one H100.", "RPBE stresses of the perfect crystal, for its lattice, in the DFT code (1 atoms): 4 s on 16 vCPUs (AMD EPYC).", "RPBE single point, with a search for lower electronic states, in the DFT code, 12 runs (119 to 128 atoms): 16 to 28 s each on one H100.", "r²SCAN single point, with a search for lower electronic states, in the DFT code (120 atoms): 39 s on one H200.", "PBEsol single point, with a search for lower electronic states, in the DFT code (120 atoms): 22 s on one H200.", "RPBE single point, with a search for lower electronic states, in the DFT code (120 atoms): 23 s on one H200.", "r²SCAN relaxations of forms, paths and saddles in the DFT code, 5 runs (127 to 128 atoms): 483 to 1,079 s each on 8 vCPUs (AMD EPYC 9755).", "r²SCAN single point, with a search for lower electronic states, in the DFT code (128 atoms): 265 s on 16 vCPUs (AMD EPYC).", "PBEsol single point, with a search for lower electronic states, in the DFT code (128 atoms): 143 s on 16 vCPUs (AMD EPYC).", "RPBE single point, with a search for lower electronic states, in the DFT code (128 atoms): 108 s on 16 vCPUs (AMD EPYC)."]}